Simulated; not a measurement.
{"formula": "HfNbO4", "space_group": "Cmmm", "property": "magnetic ground state among collinear orders", "method": {"name": "r²SCAN", "program": "dft", "known_error": "On insulators without a U in our tests, it told rightly whether a magnet has a net moment or is an antiferromagnet in 124 of 135, missed measured ordered moments by 0.4 μB on average, and gave an order to 9 of 22 that really have none. Its competing phases and elements may have used any of our builds. Put on one zero, their energies agreed within 0.13 meV per atom in nine of ten, but about one magnetic run in fifty ended in another state."}, "notes": ["The moments are spins alone, and a site's is that within a sphere whose radius is about 0.4 of its atom's shortest bond. That holds only a third to three quarters of a 4d or 5d ion's spin.", "The values with spin–orbit coupling rest on a further run, with no atom moved and the spins started along c. All the others leave it out."], "caution": "Some of these results are doubtful; see the notes after them.", "values": {"magnetic_order": "antiferromagnetic", "kind_of_order_is_decided_in_this_method": true, "net_moment_μB_per_formula_unit": 0.0, "site_moments_μB": {"Nb": [0.47, -0.47]}, "with_spin_orbit": {"sizes_of_spin_moments_μB": {"Nb": 0.47}}, "without_it_on_the_same_k_points": {"sizes_of_spin_moments_μB": {"Nb": 0.47}}, "list_of_orders": [{"order": "the ground state's order (spins opposed in none of the Nb–Nb pairs at 3.16 Å and half at 4.83 Å)", "energy_meV_per_magnetic_atom": -14.9}, {"order": "spins opposed in half of the Nb–Nb pairs at 3.16 Å and half at 4.83 Å", "energy_meV_per_magnetic_atom": -4.8}, {"order": "parallel spins", "energy_meV_per_magnetic_atom": 0}, {"order": "spins opposed in half of the Nb–Nb pairs at 3.16 Å and none at 4.83 Å", "energy_meV_per_magnetic_atom": 6.1}, {"order": "spins opposed in all of the Nb–Nb pairs at 3.16 Å and none at 4.83 Å", "energy_meV_per_magnetic_atom": 30}]}, "structure": {"cell": {"a": 6.782, "b": 6.834, "c": 3.181}, "sites": [["Hf", "2a", 0, 0, 0], ["Nb", "2c", 0.5, 0, 0.5], ["O", "4h", 0.1982, 0, 0.5], ["O", "4i", 0, 0.3057, 0]], "relaxed_in": "r²SCAN", "starting_structure": "a calculated one from the Alexandria database"}, "ground_state": {"method": "r²SCAN", "program": "dft", "energy_above_hull_meV_per_atom": 97}, "notes_on_the_results": {"notes": ["By their coarse meshes of k-points, the list's energies can be several meV off.", "Another structure of this formula, one from the Materials Project in space group C2/c, lies 6 meV per atom below the crystal.", "Spins are parallel out to 3.18 Å, and opposed in half of the Nb–Nb pairs at 4.81 Å and in half at 5.77 Å. The spins form alternating (110) layers, 4.8 Å apart.", "This is the lowest state found from 12 collinear starts. The list's distances and energies, per Nb, are from rougher runs with fewer k-points, on the structure to which parallel spins first relaxed. With the two compared states relaxed and with the full k-points, this state lies 9.2 meV per Nb below parallel spins. The list leaves out further states, from +8.2 up. In the list, the states at −4.8, 0, +6.1 and +30 are metals.", "Parallel spins gain 15.5 meV per Nb by a distortion that changes the crystal's symmetry, to which an opposed order led, and the comparison allows for that.", "In its magnetic order, a distortion strains the crystal by up to 0.8% and shifts atoms by up to 0.05 Å, which is averaged out in the structure that is given.", "Without a U, the gap in r²SCAN of a compound with moments on an open d shell can be several times too narrow."]}}